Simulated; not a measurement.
{"material": "amorphous SiO₂/largely crystalline HfO₂ with an oxide layer of 75% Y and 25% Lu", "family": "dipole layers between amorphous silica and largely crystalline hafnia", "design": {"dopant": "Y", "codopant": "Lu", "share": 25}, "added_cations_1e14_per_cm2": {"Lu": 1.81, "Y": 5.44}, "method": "Learned potentials made this structure. NEP89 quenched the two films, and PET-MAD relaxed them, and then, with every mass set to 25 u, melted the middle of the stack at 5000 K, held it at 3200 K for 4.5 ps, cooled it to 1400 K in 9 ps and then to 100 K, and relaxed it. r²SCAN at 500 eV (PAW, Γ point, dipole correction) then relaxed it for up to 12 steps, towards 0.12 eV/Å. Atoms tagged 0 stayed where the potentials put them, and those tagged 2 moved as one body. The undoped stacks' and crystalline oxides' values were calculated beforehand in the DFT code, with the same PAW files. A threshold shift is the vacuum step of a blank, which is the same stack with a layer of HfO₂, less this stack's.", "check_against_measurements": "This method missed its check: for six elements, differences between mean shifts were 0.32 V off, where 0.25 was allowed and predicting no change gives 0.44. That supports a large change's direction, and not its size. The other quantities are unchecked. No measured shift was compared for Lu. Measured with Y alone, in other stacks: −0.14 V for 0.1 nm of its oxide, and −0.22 V for 0.7 nm (Zheng et al., IEEE Transactions on Electron Devices, 2022).", "limits": "There is no silicon channel, gate metal or fixed charge, and the layer was put at the interface by hand. The potentials have no explicit long-range electrostatics. PET-MAD's energies favour large dipoles more than r²SCAN's do, so it probably exaggerates differences between layers. The slab's free faces can set its gap. The melt's height is fixed by an assumed volume for each oxide, which the added thickness mostly repeats.", "note": "This is one small glass. Its step scatters from glass to glass by 0.6 to 1.2 V, depending on the layer, so only the mean of many is a prediction. A state's shares are as the DFT code divides it among the atoms, and another division would give other shares.", "zero_of_the_shifts": "The blank only adds HfO₂ to HfO₂, which should shift nothing, yet its vacuum step lies 0.26 ± 0.05 V from that of the stack with no layer, for an unknown cause. So the zero of these shifts is unsure by about that much, and those from the blank were mostly more negative than the measured ones.", "threshold_shift_of_all_cells_V": {"mean": -0.288, "standard_error": 0.077, "cells": 128, "mean_from_the_stack_with_no_layer": -0.024}, "r2SCAN": {"vacuum_step_hafnia_less_silica_eV": -0.887, "slab_gap_eV": 4.433, "highest_filled_state_shares": {"O": 0.95, "Si": 0.0, "Hf": 0.05, "Y": 0.0, "Lu": 0.0}, "lowest_empty_state_shares": {"O": 0.58, "Si": 0.04, "Hf": 0.21, "Y": 0.15, "Lu": 0.03}, "threshold_shift_V": -0.735, "largest_force_left_eV_per_angstrom": 0.082, "dopants": {"Lu": {"effective_coordination_number": 5.49, "oxygen_bond_angstrom": 2.23, "share_of_its_oxygens_on_Si": 0.36, "share_of_its_oxygens_on_Hf": 0.64}, "Y": {"effective_coordination_number": 5.37, "oxygen_bond_angstrom": 2.276, "share_of_its_oxygens_on_Si": 0.48, "share_of_its_oxygens_on_Hf": 0.59}}, "Si_O_Si_bridges": 41, "oxygens_on_one_Si": 14, "O_O_bonds": 0}, "structure_from_the_learned_potentials": {"cell_angstrom": [10.5, 10.5, 29.0], "elements": "O Si O Si O O O Si Si Si Si O O O O O O O Si O O O O O O O O Si Si O O O Si Si Si Si O O O O O Si O Si Si O O Si O O O Si Si Si O O Si O O O O O O O O O O Si Si O O Si O O O O Hf O Hf O Hf O O O O O O O Hf O O O O Hf O Hf Hf Hf Hf Hf O O O O O O O O Hf Hf O O O O O O O O Hf Hf O O Hf O Hf O O Hf O Hf O Hf O O Hf O Hf O Hf Hf O Hf O O Y Y Y O Lu O O O Y O Lu O O Y O O O O Y O", "tags": "11100011011101111000110011011101001011001111000111100000000100000100000112211211111112122112122122112222121111211122211212222222211211212212112211111111111111111111", "positions_angstrom": [[8.238, 5.24, 12.08], [0.589, 2.671, 14.921], [7.265, 2.13, 10.212], [8.991, 2.382, 6.285], [5.299, 9.043, 7.184], [9.316, 6.219, 5.199], [0.646, 2.024, 13.413], [0.717, 0.379, 13.203], [4.609, 7.704, 7.767], [2.039, 5.081, 11.29], [6.74, 2.355, 11.72], [1.515, 10.386, 9.936], [9.418, 9.768, 7.546], [1.784, 2.158, 15.869], [7.135, 5.265, 9.662], [2.972, 6.464, 11.222], [4.35, 5.196, 9.44], [3.86, 3.095, 8.072], [1.38, 1.75, 6.644], [6.755, 5.609, 5.192], [2.652, 4.228, 12.521], [4.569, 7.745, 9.397], [10.026, 8.776, 5.198], [5.055, 3.831, 5.933], [6.062, 3.853, 11.714], [9.255, 0.748, 9.566], [8.08, 2.36, 7.639], [4.398, 6.495, 10.412], [9.584, 6.149, 11.501], [10.379, 0.057, 11.856], [10.437, 7.407, 7.397], [7.791, 2.332, 12.982], [5.292, 5.45, 5.865], [2.692, 6.386, 6.216], [2.64, 0.896, 9.348], [8.342, 5.941, 8.825], [5.663, 6.382, 11.445], [9.597, 5.839, 9.883], [0.071, 2.704, 6.557], [8.96, 0.892, 5.58], [1.988, 4.405, 9.803], [5.318, 8.492, 15.415], [0.581, 5.56, 11.919], [10.437, 10.326, 10.261], [9.948, 10.167, 6.048], [8.339, 5.241, 7.384], [8.464, 3.611, 5.366], [7.831, 1.323, 8.919], [10.434, 10.041, 14.338], [4.137, 7.396, 15.423], [5.588, 1.343, 12.218], [4.161, 2.634, 6.55], [5.199, 0.071, 7.699], [8.218, 5.172, 5.765], [0.951, 0.298, 6.046], [2.693, 2.35, 5.878], [10.4, 7.28, 5.766], [2.547, 5.174, 7.309], [3.906, 0.121, 8.677], [10.149, 8.784, 9.838], [8.208, 7.57, 8.666], [5.4, 6.366, 7.232], [3.919, 6.022, 5.182], [6.625, 0.3, 8.407], [1.715, 1.569, 8.207], [3.103, 1.855, 10.518], [4.995, 1.237, 6.573], [9.597, 8.398, 8.396], [3.162, 4.442, 8.637], [3.12, 7.67, 7.11], [1.366, 6.71, 5.364], [6.793, 5.213, 11.239], [5.501, 2.644, 20.158], [1.77, 9.706, 23.814], [1.771, 6.208, 23.818], [10.433, 6.216, 20.295], [4.345, 4.254, 19.738], [1.769, 2.706, 23.814], [7.456, 9.145, 17.089], [2.624, 10.407, 19.499], [4.209, 1.049, 19.631], [3.63, 4.64, 15.599], [3.541, 7.775, 18.454], [5.392, 6.112, 20.166], [0.334, 7.748, 18.322], [4.175, 4.458, 21.805], [5.921, 6.828, 17.608], [9.425, 4.464, 21.803], [2.921, 7.957, 23.39], [4.074, 1.679, 17.494], [10.44, 9.632, 20.089], [9.429, 7.956, 21.805], [2.976, 2.698, 19.844], [2.918, 0.957, 23.387], [6.696, 0.959, 22.001], [3.763, 6.113, 17.076], [0.335, 9.706, 22.285], [5.586, 6.208, 22.289], [5.421, 7.934, 19.317], [9.357, 7.833, 19.689], [9.422, 0.963, 21.802], [1.45, 4.458, 22.0], [9.462, 9.71, 23.753], [9.46, 2.711, 23.754], [5.274, 4.404, 17.768], [9.463, 6.208, 23.76], [7.906, 10.416, 15.53], [8.671, 6.25, 18.489], [1.921, 8.96, 18.445], [7.202, 5.191, 17.55], [6.7, 4.46, 21.999], [1.829, 6.376, 16.483], [7.467, 8.443, 19.116], [9.193, 8.3, 16.528], [4.172, 0.958, 21.804], [7.022, 6.208, 23.817], [4.212, 9.709, 23.762], [2.332, 0.228, 13.363], [4.751, 3.117, 16.219], [8.167, 0.959, 23.386], [6.853, 8.013, 15.181], [4.212, 6.206, 23.758], [8.172, 7.957, 23.389], [1.455, 7.958, 21.998], [2.918, 4.456, 23.388], [7.019, 2.71, 23.816], [6.702, 7.957, 22.0], [5.582, 2.709, 22.288], [7.021, 9.707, 23.815], [9.641, 0.895, 19.554], [10.469, 2.757, 20.073], [5.583, 9.707, 22.289], [0.122, 4.563, 17.878], [5.333, 9.828, 20.085], [0.332, 2.708, 22.285], [8.48, 0.171, 18.109], [8.169, 4.459, 23.388], [1.446, 0.957, 21.998], [9.538, 4.526, 19.578], [0.334, 6.209, 22.289], [0.415, 1.119, 18.122], [10.285, 6.405, 16.769], [4.177, 7.964, 21.807], [4.209, 2.708, 23.757], [3.455, 2.096, 12.53], [1.89, 5.76, 14.348], [1.637, 2.976, 18.167], [4.403, 1.912, 14.644], [8.478, 3.762, 14.57], [5.412, 9.313, 16.918], [0.37, 4.248, 14.714], [8.442, 5.353, 15.995], [3.19, 0.249, 15.539], [9.641, 2.216, 15.54], [10.005, 0.197, 16.39], [7.869, 3.821, 18.83], [0.007, 6.84, 14.764], [6.44, 1.001, 14.322], [6.671, 3.102, 15.603], [4.945, 9.769, 14.476], [1.679, 9.702, 16.674], [2.913, 4.922, 18.515], [9.003, 8.272, 14.222], [9.303, 7.544, 12.186]]}, "structure_after_r2SCAN": {"cell_angstrom": [10.5, 10.5, 29.0], "elements": "O Si O Si O O O Si Si Si Si O O O O O O O Si O O O O O O O O Si Si O O O Si Si Si Si O O O O O Si O Si Si O O Si O O O Si Si Si O O Si O O O O O O O O O O Si Si O O Si O O O O Hf O Hf O Hf O O O O O O O Hf O O O O Hf O Hf Hf Hf Hf Hf O O O O O O O O Hf Hf O O O O O O O O Hf Hf O O Hf O Hf O O Hf O Hf O Hf O O Hf O Hf O Hf Hf O Hf O O Y Y Y O Lu O O O Y O Lu O O Y O O O O Y O", "tags": "11100011011101111000110011011101001011001111000111100000000100000100000112211211111112122112122122112222121111211122211212222222211211212212112211111111111111111111", "positions_angstrom": [[8.222, 5.181, 12.06], [0.484, 2.542, 14.818], [7.205, 2.143, 10.165], [8.991, 2.382, 6.285], [5.299, 9.043, 7.184], [9.316, 6.219, 5.199], [0.675, 1.886, 13.325], [0.661, 0.222, 13.151], [4.609, 7.704, 7.767], [2.013, 5.061, 11.257], [6.62, 2.328, 11.65], [1.503, 10.389, 9.929], [9.418, 9.768, 7.546], [1.626, 1.981, 15.805], [7.12, 5.284, 9.653], [2.954, 6.437, 11.215], [4.346, 5.188, 9.446], [3.86, 3.095, 8.072], [1.38, 1.75, 6.644], [6.755, 5.609, 5.192], [2.58, 4.172, 12.477], [4.56, 7.735, 9.396], [10.026, 8.776, 5.198], [5.055, 3.831, 5.933], [6.02, 3.855, 11.687], [9.234, 0.746, 9.551], [8.08, 2.36, 7.639], [4.384, 6.488, 10.418], [9.552, 6.109, 11.475], [10.298, -0.008, 11.812], [10.437, 7.407, 7.397], [7.679, 2.214, 12.892], [5.292, 5.45, 5.865], [2.692, 6.386, 6.216], [2.635, 0.891, 9.344], [8.342, 5.941, 8.825], [5.654, 6.38, 11.448], [9.598, 5.791, 9.861], [0.071, 2.704, 6.557], [8.96, 0.892, 5.58], [1.96, 4.41, 9.767], [5.148, 8.284, 15.213], [0.561, 5.563, 11.896], [10.42, 10.318, 10.227], [9.948, 10.167, 6.048], [8.339, 5.241, 7.384], [8.464, 3.611, 5.366], [7.818, 1.327, 8.908], [10.34, 9.896, 14.258], [3.926, 7.224, 15.238], [5.439, 1.339, 12.117], [4.161, 2.634, 6.55], [5.199, 0.071, 7.699], [8.218, 5.172, 5.765], [0.951, 0.298, 6.046], [2.693, 2.35, 5.878], [10.4, 7.28, 5.766], [2.547, 5.174, 7.309], [3.906, 0.121, 8.677], [10.175, 8.768, 9.818], [8.208, 7.57, 8.666], [5.4, 6.366, 7.232], [3.919, 6.022, 5.182], [6.625, 0.3, 8.407], [1.715, 1.569, 8.207], [3.066, 1.879, 10.494], [4.995, 1.237, 6.573], [9.597, 8.398, 8.396], [3.162, 4.442, 8.637], [3.12, 7.67, 7.11], [1.366, 6.71, 5.364], [6.77, 5.2, 11.224], [5.256, 2.454, 20.023], [1.473, 9.519, 23.673], [1.474, 6.021, 23.677], [10.163, 6.035, 20.156], [4.112, 4.068, 19.604], [1.471, 2.519, 23.673], [7.247, 8.99, 16.932], [2.385, 10.225, 19.358], [3.973, 0.856, 19.482], [3.467, 4.46, 15.481], [3.334, 7.624, 18.299], [5.139, 5.928, 20.025], [0.115, 7.544, 18.215], [3.878, 4.271, 21.663], [5.662, 6.616, 17.462], [9.128, 4.277, 21.662], [2.624, 7.77, 23.248], [3.936, 1.436, 17.354], [10.157, 9.461, 19.939], [9.131, 7.769, 21.664], [2.748, 2.512, 19.676], [2.62, 0.77, 23.246], [6.399, 0.772, 21.86], [3.575, 5.94, 16.952], [0.038, 9.519, 22.144], [5.289, 6.021, 22.148], [5.201, 7.747, 19.181], [9.111, 7.651, 19.546], [9.125, 0.776, 21.661], [1.153, 4.271, 21.859], [9.164, 9.523, 23.612], [9.162, 2.524, 23.613], [5.071, 4.188, 17.669], [9.166, 6.021, 23.619], [7.761, 10.206, 15.32], [8.398, 6.061, 18.377], [1.69, 8.768, 18.323], [6.991, 4.991, 17.388], [6.403, 4.272, 21.857], [1.639, 6.238, 16.37], [7.226, 8.272, 18.936], [8.996, 8.144, 16.428], [3.874, 0.771, 21.663], [6.725, 6.021, 23.676], [3.915, 9.522, 23.621], [2.26, 0.016, 13.294], [4.587, 2.939, 16.116], [7.87, 0.772, 23.245], [6.68, 7.776, 15.053], [3.915, 6.018, 23.616], [7.874, 7.77, 23.247], [1.158, 7.77, 21.857], [2.621, 4.269, 23.247], [6.722, 2.523, 23.674], [6.405, 7.77, 21.859], [5.285, 2.522, 22.147], [6.724, 9.52, 23.674], [9.362, 0.734, 19.411], [10.21, 2.581, 19.944], [5.286, 9.52, 22.148], [-0.099, 4.408, 17.761], [5.089, 9.637, 19.945], [0.035, 2.521, 22.144], [8.222, 0.038, 17.935], [7.872, 4.272, 23.247], [1.149, 0.77, 21.856], [9.282, 4.343, 19.438], [0.037, 6.022, 22.147], [0.171, 0.95, 18.018], [10.092, 6.243, 16.639], [3.88, 7.776, 21.666], [3.912, 2.52, 23.616], [3.27, 2.004, 12.536], [1.758, 5.699, 14.251], [1.392, 2.811, 18.047], [4.255, 1.696, 14.568], [8.353, 3.644, 14.443], [5.2, 9.136, 16.708], [0.264, 4.114, 14.61], [8.28, 5.2, 15.878], [3.111, 0.008, 15.49], [9.514, 2.054, 15.357], [9.83, 0.052, 16.265], [7.65, 3.603, 18.64], [-0.185, 6.701, 14.645], [6.296, 0.852, 14.176], [6.503, 2.996, 15.476], [4.838, 9.574, 14.268], [1.494, 9.538, 16.57], [2.705, 4.748, 18.361], [8.821, 8.16, 14.126], [9.214, 7.522, 12.08]]}, "run_times": ["melt and quench of 2 cells with the learned potential PET-MAD, 64 runs (164 atoms): 2,551 to 5,134 s each on 4 vCPUs (AMD EPYC, Intel Xeon).", "r²SCAN relaxation, 128 runs (164 atoms): 140 to 786 s each on 16 vCPUs (AMD EPYC, Intel Xeon).", "HSE06 single point, 4 runs (164 atoms): 558 to 772 s each on 16 vCPUs (AMD EPYC)."]}